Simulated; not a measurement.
{"formula": "AgZnPO4", "space_group": "P2_1", "property": "point defect", "of": {"defect": "interstitial H"}, "method": {"name": "DD-RSH-CAM supercell at one k-point, with the atoms held where r²SCAN left them after a search in PBEsol, and corrected for its size", "program": "VASP 6.6.1, with our DFT code for the band gap and the permittivities, and pydefect 0.10.1 for the correction", "known_error": "Hydrogen's levels were 0.13 eV from measured ones on average in eight semiconductors, though in wide gaps it came out deep where a shallow state is also seen."}, "notes": ["Charges from +1 to −1 were calculated, in a supercell of 56 atoms whose images lie 9.7 Å apart. There, at one mean-value k-point, away from Γ, VASP relaxed twelve defect structures with PBEsol, and then, with r²SCAN, the best at each charge that the defect held. A relaxation stops, often at its first step in the second functional, once it is predicted to gain under 4 meV more in the first or 8 meV in the second, and that gain is counted. One that runs out of steps may have up to 50 meV left. The size correction (after Kumagai and Oba) uses a static permittivity of 8.0 to 8.6 by axis.", "Only its likeliest places were calculated, so a lower one may have been missed. Only the nearest neighbours are listed, so longer bonds may be left out.", "In our tests on nine oxides of Zn, Cd or main-group metals, DD-RSH-CAM's gap was always wider than the measured one, by 0.7 eV on average. So this gap may be too wide, and levels may lie nearer one edge or both than is given.", "The remaining notes are on the crystal's structure and ground state.", "r²SCAN puts Cu's and Ag's filled d levels too high, so such a compound's gap is typically 0.8 to 1.5 eV too narrow, and can close."], "caution": "Some of these results are doubtful; see the notes after them.", "structure": {"cell": {"a": 5.009, "b": 8.322, "c": 8.889, "beta": 90.42}, "sites": [["Ag", "2a", 0.0392, 0, -0.0018], ["Ag", "2a", 0.459, 0.0055, 0.5073], ["Zn", "2a", 0.0555, 0.6927, 0.6689], ["Zn", "2a", 0.4785, 0.6879, 0.171], ["P", "2a", 0.0211, 0.3098, 0.6652], ["P", "2a", 0.4368, 0.2979, 0.1655], ["O", "2a", 0.1574, 0.7789, 0.474], ["O", "2a", 0.1641, 0.8195, 0.1967], ["O", "2a", 0.1734, 0.4703, 0.6519], ["O", "2a", 0.2301, 0.1745, 0.6821], ["O", "2a", 0.2565, 0.798, 0.8266], ["O", "2a", 0.3243, 0.2101, 0.3039], ["O", "2a", 0.3289, 0.4717, 0.163], ["O", "2a", 0.3403, 0.2139, 0.0199]], "relaxed_in": "r²SCAN", "starting_structure": "a calculated one from the Alexandria database"}, "values": {"host_band_gap_eV": 6.18, "stable_charges": [1, -1], "transition_levels": [{"charges": "+1/-1", "above_valence_band_eV": 4.84, "below_conduction_band_eV": 1.34}]}, "ground_state": {"method": "r²SCAN", "program": "our DFT code", "energy_above_hull_meV_per_atom": 9, "magnetic_order": "none"}, "notes_on_the_results": {"notes": ["VASP then ran DD-RSH-CAM on three of the defect's structures and on the perfect cell, with the atoms held. Those are the states that were stable in r²SCAN or might become so, and the hybrid hasn't tested any other charge. The valence-band top is the perfect cell's highest level, moved by r²SCAN's step from its k-point to the true top, and the gap of 6.2 eV is DD-RSH-CAM's by our DFT code. DD-RSH-CAM's share of exact exchange falls from 100% at short range to 32% at long range, which is the inverse of the crystal's electronic permittivity, and is half way between at 0.3 Å.", "As the Fermi level rises through the gap, the defect's charge goes from +1 to −1. (+1/−1) lies 4.84 eV above the valence-band top and 1.34 eV below the conduction-band bottom. It takes more than one electron at once (negative U), and there the charge 0 lies 1.18 eV higher.", "Counting from the valence-band top, the study from r²SCAN's energies, in HSE06's gap of 3.9 eV, has (+1/−1) at 2.94 eV. That puts (+1/−1) 0.96 eV below HSE06's conduction-band bottom.", "At a charge of +1, it has 1 O at 0.98 Å. At a charge of −1, it has 1 Ag at 1.70 Å and 1 Zn at 1.76 Å.", "At a charge of −1 at least one starting structure didn't settle, or rearranged the whole cell, and is left out.", "The remaining notes are on the crystal's structure and ground state.", "The crystal lies 9 meV per atom above another structure of this formula, a measured one (COD 2228075) in space group P2_1/c."]}, "run_times": {"this_property": ["Our DFT code, r²SCAN DFPT permittivity and Born charges with their ground state (28 atoms, 54 k-points, further k-points of its own for the field's response): 1.9 min on 16 vCPUs (Intel Xeon).", "Our DFT code, RPA@r²SCAN dielectric matrix at one q-point with its ground state (28 atoms, 2 k-points, 1,546 empty bands, 150 eV screening cutoff): 1.8 min on 16 vCPUs (Intel Xeon).", "Our DFT code, DD-RSH-CAM single point (28 atoms, 45 k-points): 5.7 min on 16 vCPUs (Intel Xeon).", "Our DFT code, DD-RSH-CAM's screened stand-in single point with band energies (28 atoms, 45 k-points, bands at 4 k-points): 6.3 min on 16 vCPUs (Intel Xeon).", "Our DFT code, r²SCAN single point (28 atoms, 24 k-points): 37 s on 4 vCPUs (Intel Xeon).", "Our DFT code, HSE06 single point with band energies (28 atoms, 45 k-points, bands at 4 k-points): 10 min on 16 vCPUs (Intel Xeon).", "Our DFT code, r²SCAN single point with band energies (28 atoms, 54 k-points, bands at 4 k-points): 16 s on 16 vCPUs (Intel Xeon).", "Our DFT code, r²SCAN DFPT Γ-point phonons, permittivity and Born charges with their ground state (28 atoms, 54 k-points, further k-points of its own for the field's response): 5.4 min on 16 vCPUs (Intel Xeon).", "pydefect, finite-size charge corrections, 14 runs: 2 to 4 s each on 4 vCPUs, summing to 33 s.", "Its runs, timed or not, include those on the perfect crystal, and the semilocal search for the defect's structures."]}}